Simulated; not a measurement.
{"formula": "C18H13Br2Cl", "space_group": "C2", "property": "refractive index and optical absorption", "method": {"name": "r²SCAN+rVV10 by independent particles, moved to HSE06's gap, without excitons, local fields, phonons or spin–orbit coupling", "program": "dft", "known_error": "In our tests on three crystals of molecules or rare-gas atoms the refractive index was 6 to 9% too high, partly because their relaxed cells are denser than the measured ones."}, "notes": ["Local fields, which are strong in a molecule or a molecular ion, would lower the index most along its bonds, and can halve the birefringence.", "The onsets rest on HSE06's gap, which is too narrow in such crystals, and leave out excitons, which lower a real edge and so take back much of that error, or reverse it. In our two tests, that gap lay 0.3 and 0.4 eV above the measured edge of absorption.", "Coordinates of k are in the reciprocal axes of the conventional cell.", "The remaining notes are on the crystal's structure and ground state.", "In a crystal of molecules, the gap in r²SCAN+rVV10 was typically 35 to 45% narrower than by G₀W₀ in our tests."], "values": {"refractive_index_at_long_wavelengths": 1.86, "electronic_permittivity": 3.46, "refractive_index_at_589_nm": 1.93, "refractive_index_at_589_nm_by_polarisation": {"at 17° from a": 1.85, "along b": 1.97, "at 39° from c": 1.99}, "birefringence_at_long_wavelengths": 0.119, "birefringence_at_589_nm": 0.142, "abbe_number": 15, "onset_of_direct_absorption_at_1_per_μm_eV": 3.83, "onset_above_band_gap_eV": 0.2, "onset_of_direct_absorption_at_10_per_μm_eV": 3.85, "direct_absorption_at_589_nm_per_μm": 0, "efficiency_of_an_ideal_solar_cell_0.5_μm_thick_by_direct_absorption_percent": 0.2}, "structure": {"cell": {"a": 24.891, "b": 6.647, "c": 10.214, "beta": 111.73}, "sites": [["C", "4c", 0.0276, 0, 0.22], ["C", "4c", 0.0426, 0.9341, 0.3599], ["C", "4c", 0.049, 0.179, 0.1926], ["C", "4c", 0.0777, 0.3756, 0.7495], ["C", "4c", 0.0794, 0.046, 0.4695], ["C", "4c", 0.0856, 0.3002, 0.3031], ["C", "4c", 0.1022, 0.2312, 0.4455], ["C", "4c", 0.1086, 0.4862, 0.2804], ["C", "4c", 0.1329, 0.2632, 0.7912], ["C", "4c", 0.1422, 0.3446, 0.5581], ["C", "4c", 0.1451, 0.5973, 0.3895], ["C", "4c", 0.1543, 0.1642, 0.921], ["C", "4c", 0.1646, 0.2567, 0.7023], ["C", "4c", 0.1624, 0.5265, 0.5295], ["C", "4c", 0.2066, 0.0613, 0.9635], ["C", "4c", 0.2026, 0.6529, 0.6428], ["C", "4c", 0.2178, 0.1578, 0.748], ["C", "4c", 0.2389, 0.061, 0.878], ["H", "4c", -0.0006, 0.9085, 0.1342], ["H", "4c", 0.0256, 0.7931, 0.3811], ["H", "4c", 0.0384, 0.2306, 0.0855], ["H", "4c", 0.0524, 0.3374, 0.8127], ["H", "4c", 0.0515, 0.3667, 0.6377], ["H", "4c", 0.0915, 0.9912, 0.5765], ["H", "4c", 0.1298, 0.1684, 0.9894], ["H", "4c", 0.1619, 0.7393, 0.369], ["H", "4c", 0.1948, 0.8126, 0.6216], ["H", "4c", 0.2036, 0.6169, 0.7472], ["H", "4c", 0.2217, 0.9812, 0.063], ["H", "4c", 0.2198, 0.4836, 0.089], ["H", "4c", 0.2422, 0.1543, 0.6793], ["Br", "4c", 0.0934, 0.6703, 0.7838], ["Br", "4c", 0.2162, 0.1175, 0.3441], ["Cl", "4c", 0.0922, 0.5741, 0.1099]], "relaxed_in": "r²SCAN+rVV10", "starting_structure": "a measured one from the Crystallography Open Database"}, "ground_state": {"method": "r²SCAN+rVV10", "program": "dft", "energy_above_hull_meV_per_atom": 148, "magnetic_order": "none"}, "notes_on_the_results": {"notes": ["Every transition is moved up by 0.69 eV, which makes the least direct gap 3.83 eV, as in HSE06. The band gap in HSE06 is 3.63 eV, and without phonons nothing is absorbed between the two.", "The transition across r²SCAN+rVV10's least direct gap, at the zone-boundary point k = (1, 0, 0), is weak: its Kane energy 2|p|²/m is 0.50 eV, as a mean over polarisations. The first transition at that point whose mean Kane energy is 1 eV or more lies 0.39 eV higher. But absorption is strong just above that gap, so the transition across the least direct gap doesn't describe the edge.", "The polarisations' onsets lie close together: their spread, from where one reaches 1 per μm to where all do, is 0.05 eV.", "Up to 11 eV, the mean ε₂, smoothed by 0.1 eV, has 6 peaks, of which the lowest in energy and the most prominent are 2.6 at 3.9 eV, 5.8 at 4.6 eV, 4.0 at 5.1 eV and 3.3 at 5.9 eV.", "The remaining notes are on the crystal's structure and ground state.", "Its volume ends 6% smaller than in the measured structure from which it began. The calculation leaves out thermal and zero-point expansion."]}, "run_times": {"this_property": ["HSE06 single point with band energies (68 atoms, 15 k-points, bands at 6 k-points): 60 s on 32 vCPUs (Intel Xeon).", "r²SCAN+rVV10 single point with independent-particle optics (68 atoms, 24 k-points, 12-point k-mesh for the optics, 285 bands, k·p interpolation between the k-points): 93 s on 16 vCPUs (Intel Xeon).", "r²SCAN+rVV10 single point with independent-particle optics (68 atoms, 24 k-points, 1 k-point for the optics, 99 empty bands): 49 s on 16 vCPUs (Intel Xeon).", "Together these used 70 vCPU-minutes."]}}